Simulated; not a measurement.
{"material": "amorphous Al₀.₅Ti₀.₅O₁.₀₇N₀.₄₆ on GaN", "family": "amorphous insulators on GaN and silicon carbide", "design": {"channel": "GaN", "host": "Ti", "guest": "Al", "share": 0.5, "nitrogen": 0.3}, "what": "band alignment of amorphous Al₀.₅Ti₀.₅O₁.₀₇N₀.₄₆ on GaN(0001)", "method": "The line-up is the mean of 10 stacks in r²SCAN, and the insulator's edges are the median of 6 vibrating cells in dielectric-dependent PBE0. All were quenched with the learned potential PET-MAD. The channel's edges are HSE06's, with spin–orbit coupling. The code is our DFT code, but for the channel's lattice and spin–orbit shift and the permittivity, which are VASP's. The interfaces are abrupt, with no interlayer. A stack has a gap if r²SCAN gives it over 0.3 eV at its one k-point. The others are averaged in, and the barriers are unsound if they are the majority. The optical permittivity is from r²SCAN in VASP.", "check_against_measurements": {"summary": "Barriers for holes were compared with 18 photoemission values from three groups, mostly of simple oxides on GaN. A change of insulator within one group's values was 0.63 eV off, against 1.03 eV for predicting no change, but among the metal oxides alone it was hardly better than predicting no change. Barriers for electrons failed the same check (1.6 eV off, no better than no change), and oxynitrides, the interface's own dipole and the other properties are unchecked.", "properties": {"barrier for holes": {"bar": "missed, with an error in a change of 0.63 eV, where 0.5 was allowed and predicting no change gives 1.03", "least_change_taken_as_resolved": "0.65 eV"}}, "failed": {"barrier for electrons": "an error in a change of 1.63 eV, against a bar of 0.50 and 1.60 for predicting no change"}}, "known_limit": "Against 12 measured cases on GaN and SiC, ten of this method's conduction edges were within about 0.8 eV, as often high as low. MgO's was about 3 eV too low, and that of an oxide of Al and Ti 1.5 eV too high. So a change in the barrier for electrons between insulators was no better than predicting none.", "caveats": ["By our own rule, a cell is partly crystallised if its cations' strongest Bragg peak is over half a perfect crystal's. Glassy ones have 0.15 to 0.4 of it, and some lie between.", "The hybrid's gaps of these glasses can miss those of real films by about 2 eV either way. Silica's is 9.9 eV against a measured 8.9 (Afanas'ev and Stesmans, 2000), and MgO's barriers on GaN are 2.3 eV for holes and 0.1 for electrons, against a measured 1.2 and 2.8 (Supardan and colleagues, 2019)."], "why_null": "On GaN, this method put the conduction edge about 3 eV too low for MgO, and 1.5 eV too high for an oxide of Al and Ti, so it gives no barrier for electrons for insulators like those.", "against_photoemission": "This very pair wasn't compared. In the check's Al₀.₆₄Ti₀.₃₆O₁.₆₈ on GaN, the insulator's conduction edge over the channel's valence edge is 1.55 eV above one group's measured value, and the barrier for holes is 0.66 eV above one group's measured value. Nitrogen moves the valence edge, and this design may miss by another amount.", "percent_of_stacks_with_a_gap": 100.0, "channel_gap_ev": 3.154, "values": {"electron_barrier_ev": null, "hole_barrier_ev": 0.315, "insulator_gap_ev": 4.099, "density_g_cm3": 3.315, "optical_permittivity": 4.625}, "standard_errors_of_sampling": {"electron_barrier_ev": null, "hole_barrier_ev": 0.12, "insulator_gap_ev": 0.079, "density_g_cm3": 0.04, "optical_permittivity": 0.082}, "partly_crystallised_but_counted_with_the_rest": {"stacks": "0 of 10", "cells_of_the_glass": "0 of 6"}, "definitions": "The barrier for holes is the channel's valence edge less the insulator's, and that for electrons is the insulator's conduction edge less the channel's. By our own rule, the glass's valence edge passes over one filled level for every 20 anions, which in oxides usually puts it 0.2 to 0.7 eV under the highest, and with nitrogen can put it further. Its conduction edge passes over up to as many empty levels that are spread over fewer than ten atoms.", "run_times": ["r²SCAN and HSE06 on the channel's crystal in our DFT code (4 atoms): 11 s on 16 vCPUs (Intel Xeon).", "melt, quench and vibrations of the glass with PET-MAD, 6 runs (116 atoms): 3,328 to 3,561 s each on 4 vCPUs (AMD EPYC).", "r²SCAN relaxation of the glass in our DFT code, 6 runs (116 atoms): 139 to 421 s each on 16 vCPUs (AMD EPYC, Intel Xeon).", "levels of the glass in our DFT code, once with HSE06 and twice with dielectric-dependent PBE0, 6 runs (116 atoms): 267 to 682 s each on 16 vCPUs (AMD EPYC, Intel Xeon).", "melt and quench of the insulator on the channel with PET-MAD, 10 runs (302 atoms): 737 to 1,775 s each on 16 vCPUs (AMD EPYC, Intel Xeon).", "r²SCAN relaxation of the stack in our DFT code, 10 runs (392 atoms): 481 to 1,069 s each on 16 vCPUs (Intel Xeon)."]}